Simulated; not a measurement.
{"formula": "Ba3In2Sb4", "space_group": "C2/c", "property": "refractive index and optical absorption", "method": {"name": "r²SCAN+rVV10 by independent particles, moved to HSE06's gap, without excitons, local fields, phonons or spin–orbit coupling", "program": "dft", "known_error": "In our tests on 54 crystals with direct gaps over 1.2 eV, it missed the refractive index measured below the gap by 3% on average, while Abbe numbers were about a quarter too high, and absorption near the edge was often only half the measured."}, "notes": ["If p, d or f levels of Sb form a band edge, spin–orbit coupling mixes them, which can brighten a weak or forbidden transition, though not one that parity forbids, and can shrink the spread between polarisations.", "Coordinates of k are in the reciprocal axes of the conventional cell.", "The remaining notes are on the crystal's structure and ground state.", "Without spin–orbit coupling, a narrow gap in r²SCAN+rVV10 of a compound of Sb, Te, Hg or Tl can be too wide as well as too narrow.", "With spin–orbit coupling a gap in r²SCAN+rVV10 is usually too narrow, so it needn't be nearer the real one than the gap without."], "caution": "Some of these results are doubtful; see the notes after them.", "values": {"refractive_index_at_long_wavelengths": 3.31, "electronic_permittivity": 11.0, "refractive_index_at_589_nm": 4.26, "refractive_index_at_589_nm_by_polarisation": {"at 42° from c": 3.88, "at 40° from a": 4.36, "along b": 4.51}, "birefringence_at_long_wavelengths": 0.281, "birefringence_at_589_nm": 0.626, "abbe_number": null, "onset_of_direct_absorption_at_1_per_μm_eV": 1.41, "onset_above_band_gap_eV": 0.52, "onset_of_direct_absorption_at_10_per_μm_eV": 1.78, "direct_absorption_at_589_nm_per_μm": 23, "efficiency_of_an_ideal_solar_cell_0.5_μm_thick_by_direct_absorption_percent": 20.2}, "structure": {"cell": {"a": 15.212, "b": 11.864, "c": 7.591, "beta": 91.51}, "sites": [["Ba", "4e", 0, 0.0991, 0.25], ["Ba", "8f", 0.1233, 0.3745, 0.9688], ["In", "8f", 0.2041, 0.1225, 0.5821], ["Sb", "8f", 0.1126, 0.3277, 0.4734], ["Sb", "8f", 0.1547, 0.0901, 0.9358]], "relaxed_in": "r²SCAN+rVV10", "starting_structure": "a guess, made by putting other elements into another crystal's structure, and relaxing or resizing it with learned potentials"}, "ground_state": {"method": "r²SCAN+rVV10", "program": "dft", "energy_above_hull_meV_per_atom": 13, "magnetic_order": "none"}, "notes_on_the_results": {"notes": ["Every transition is moved up by 0.21 eV, which makes the least direct gap 1.00 eV, as in HSE06. The band gap in HSE06 is 0.88 eV, and without phonons nothing is absorbed between the two.", "The transition across r²SCAN+rVV10's least direct gap, at a point near k = (0.2, 0, −0.03), is weak: its Kane energy 2|p|²/m is 0.27 eV, as a mean over polarisations. The first transition at that point whose mean Kane energy is 1 eV or more lies 0.41 eV higher.", "Direct absorption that is under 1 per μm, but can still matter in a thick piece, begins at the least direct gap of 1.00 eV.", "Some polarisation reaches 1 per μm at 1.13 eV, and at 1.51 eV all of them do, a spread of 0.38 eV. The first polarisation lies along c and the last at 3° from a, 87° apart.", "Up to 8 eV, the mean ε₂, smoothed by 0.1 eV, has a peak of 15 at 3.1 eV.", "Light of 589 nm lies above the direct gap, so the index there is the real part of a complex one, which we haven't tested and which can change fast with the wavelength. The mean index doesn't rise from 656 nm to 486, where it is 4.24 and 3.90, so it has no Abbe number.", "Sunlight (AM1.5G) offers 52.1 mA/cm² above the band gap of 0.88 eV, of which a film 500 nm thick on a mirror, with no reflection at its front, absorbs 37.3 by direct transitions. With only the radiative loss of a perfect absorber with that gap, a film's efficiency would be 20.2%.", "Spin–orbit coupling, which is left out, narrows the least direct gap by 0.12 eV, and may move the onsets by as much.", "The onsets share the error of HSE06's gap. In our tests on 27 semiconductors to which it gave under 1 eV, HSE06 missed the measured gap by 0.2 eV on average."]}, "run_times": {"this_property": ["HSE06 single point with band energies (18 atoms, 16 k-points, bands at 2 k-points): 36 s on 32 vCPUs (AMD EPYC).", "r²SCAN+rVV10 single point with independent-particle optics (18 atoms, 54 k-points, 261 bands, k·p interpolation between the k-points): 71 s on 16 vCPUs (AMD EPYC).", "r²SCAN+rVV10 single point with independent-particle optics (18 atoms, 54 k-points, 1 k-point for the optics, 62 empty bands): 38 s on 16 vCPUs (AMD EPYC).", "Together these used 48 vCPU-minutes."]}}